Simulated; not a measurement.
{"formula": "Cr2B", "space_group": "I4/mcm", "property": "relaxed structure and formation energy", "method": {"name": "r²SCAN", "program": "dft", "known_error": "On alloys and other crystals with few anions or none in our tests, it missed measured formation enthalpies by 0.05 eV per atom and volumes by 1.5% on average."}, "notes": ["A learned potential took the relaxation's first steps, and DFT finished it. No distortion of lower symmetry was looked for, except any that an order of spins or orbitals brings, so the crystal may be unstable against one.", "The hull is built from a list of measured and predicted phases of these elements, in the same method. Most of those were relaxed by a learned potential and then loosely by DFT, which in a few left the potential's cell as it was.", "In our tests the cohesive energies of 22 transition metals missed by 0.4 eV per atom on average, and a compound carries its elements' errors in proportion.", "The states at the Fermi level are averaged over about 0.1 eV.", "A real form can lie above another if it is made at high pressure or temperature. DFT can also misrank two forms, as r²SCAN puts rutile above anatase, and hcp Co above bcc.", "r²SCAN puts the magnetic metals Cr, Fe and Co too low in energy beside many of their compounds, so one that has been made can seem unstable, most of all where that element is among its competing phases. In our tests, the formation energies of CoSb, Co₂P, Zr₂Co, HfCo₂, FeGe, FeSi and Cr₃Si lay about 0.1 to 0.2 eV per atom above measured ones, but those of Pt's alloys with Cr or Fe (CrPt₃, FePt, FePt₃ and Fe₃Pt) lay about as far below."], "structure": {"cell": {"a": 5.108, "c": 4.245}, "sites": [["Cr", "8h", 0.1659, 0.6659, 0], ["B", "4a", 0, 0, 0.25]], "relaxed_in": "r²SCAN", "before_relaxation": {"source": "a measured one from the Crystallography Open Database", "space_group": "I4/mcm", "cell": {"a": 5.185, "c": 4.316}, "sites": [["Cr", "8h", 0.167, 0.667, 0], ["B", "4a", 0, 0, 0.25]]}}, "values": {"formation_energy_eV_per_atom": -0.217, "energy_above_hull_meV_per_atom": 66, "cohesive_energy_eV_per_atom": 4.61, "band_gap_eV": 0.0, "states_at_fermi_level_per_eV_per_atom": 0.71, "unenhanced_sommerfeld_coefficient_mJ_per_K2_per_mol_of_atoms": 1.67, "density_g_per_cm3": 6.88, "volume_Å3_per_atom": 9.23, "magnetic_order": "none", "dimensions_of_bonding": 3, "is_polar": false, "nearest_neighbours_Å": {"B–B": 2.12, "Cr–B": 2.18}, "neighbours": {"Cr": "4 B at 2.18 Å and 11 Cr at 2.40 to 2.72 Å", "B": "2 B at 2.12 Å and 8 Cr at 2.18 Å"}, "lowest_mixture_of_other_formulas": [{"formula": "CrB", "space_group": "I4_1/amd", "share_of_atoms": 0.667, "formation_energy_eV_per_atom": -0.424, "structure_is_from": "the Materials Project"}, {"formula": "Cr", "share_of_atoms": 0.333}], "energy_above_that_mixture_meV_per_atom": 66}, "measured": ["Measured at an unlisted temperature: a = 5.185 Å and c = 4.316 Å (Comptes Rendus Hebdomadaires des Seances de l'Academie des Sciences 236, 1055, 1953; COD 1009055). The relaxed volume is 4.5% smaller. In the measured cell, the relaxed fractional coordinates put every atom within 0.01 Å of its measured place.", "Measured on Cr2B (Fddd): Sommerfeld coefficient 3.7 mJ/(K² mol of atoms) (from 2 to 10 K, from the heat capacity, on a polycrystal).", "Measured: band gap 0 eV (tetragonal, metallic, no gap).", "Measured: density 6.53 g/cm³ (CuAl2 type, theoretical (X-ray) density).", "Measured: volume 9.67 Å³/atom (diffraction)."], "notes_on_the_results": {"notes": ["The formation energy is relative to antiferromagnetic bcc Cr and α-rhombohedral B.", "Another structure of this formula, one from the Materials Project in space group Fddd, lies 7 meV per atom below the crystal. That structure has a formation energy of −0.224 eV per atom and 9.3 Å³ per atom, and is listed with 12 atoms in its primitive cell. On its own mesh of k-points, that structure's gap is zero in r²SCAN (a full calculation may find another magnetic order). The Materials Project or the COD lists a sample in that space group.", "The relaxed crystal is itself among the listed phases, one from the Materials Project, and the Materials Project or the COD lists a sample in its space group.", "No lower state came from starting with parallel or opposed spins."]}, "run_times": {"relaxation_and_ground_state": ["r²SCAN single point, 19 runs: from 2 s (6 atoms, 720 k-points, light settings) to 83 s (6 atoms, 8×8×8 k-mesh, spin-polarised, light settings) on 4 vCPUs (AMD EPYC), summing to 6.6 min.", "r²SCAN single point (12 atoms, 360 k-points, spin-polarised, light settings): 17 s on 16 vCPUs (AMD EPYC).", "r²SCAN relaxation (6 atoms, 9×9×9 k-mesh, 4 steps): 15 s on 4 vCPUs (AMD EPYC).", "r²SCAN relaxation, 4 runs (spin-polarised, 11 steps): from 48 s (12 atoms, 300 k-points) to 4.8 min (6 atoms, 9×9×9 k-mesh) on 16 vCPUs, summing to 8.6 min.", "r²SCAN single point with band energies (6 atoms, 768 k-points, bands at 349 k-points): 9 s on 4 vCPUs (AMD EPYC).", "Together these used 2.8 vCPU-hours."]}}